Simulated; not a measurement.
{"formula": "C2H4O2N2", "space_group": "P2_1/c", "property": "refractive index and optical absorption", "method": {"name": "r²SCAN+rVV10 by independent particles, moved to HSE06's gap, without excitons, local fields, phonons or spin–orbit coupling", "program": "dft", "known_error": "In our tests on three crystals of molecules or rare-gas atoms the refractive index was 6 to 9% too high, partly because their relaxed cells are denser than the measured ones."}, "notes": ["Local fields, which are strong in a molecule or a molecular ion, would lower the index most along its bonds, and can halve the birefringence, though they hardly changed a carbonate's.", "The onsets rest on HSE06's gap, which is too narrow in such crystals, and leave out excitons, which lower a real edge and so take back much of that error, or reverse it. In our two tests, that gap lay 0.3 and 0.4 eV above the measured edge of absorption.", "Coordinates of k are in the reciprocal axes of the conventional cell.", "The remaining notes are on the crystal's structure and ground state.", "In a crystal of molecules, the gap in r²SCAN+rVV10 was typically 35 to 45% narrower than by G₀W₀ in our tests."], "caution": "The crystal's structure or ground state is in some doubt; see the notes after the results.", "values": {"refractive_index_at_long_wavelengths": 1.7, "electronic_permittivity": 2.88, "refractive_index_at_589_nm": 1.73, "refractive_index_at_589_nm_by_polarisation": {"at 18° from a": 1.48, "along b": 1.71, "at 38° from c": 1.97}, "birefringence_at_long_wavelengths": 0.445, "birefringence_at_589_nm": 0.49, "abbe_number": 29, "onset_of_direct_absorption_at_1_per_μm_eV": 4.88, "onset_above_band_gap_eV": 0.06, "onset_of_direct_absorption_at_10_per_μm_eV": 5.47, "direct_absorption_at_589_nm_per_μm": 0, "efficiency_of_an_ideal_solar_cell_0.5_μm_thick_by_direct_absorption_percent": 0.0}, "structure": {"cell": {"a": 3.384, "b": 6.15, "c": 8.778, "beta": 110.59}, "sites": [["C", "4e", 0.1071, 0.2217, 0.1381], ["H", "4e", 0.0212, 0.6131, 0.8718], ["H", "4e", 0.2927, 0.6698, 0.5996], ["O", "4e", 0.3834, 0.1506, 0.2623], ["N", "4e", 0.0645, 0.6052, 0.4967]], "relaxed_in": "r²SCAN+rVV10", "starting_structure": "a measured one from the Crystallography Open Database"}, "ground_state": {"method": "r²SCAN+rVV10", "program": "dft", "energy_above_hull_meV_per_atom": 232, "magnetic_order": "none"}, "notes_on_the_results": {"notes": ["Every transition is moved up by 1.01 eV, which makes the least direct gap 4.82 eV, as in HSE06. That is also its band gap.", "The transition across r²SCAN+rVV10's least direct gap, at the zone-boundary point k = (0.5, 0, 0), is weak: its Kane energy 2|p|²/m is 0.40 eV, as a mean over polarisations. The first transition at that point whose mean Kane energy is 1 eV or more lies 0.64 eV higher.", "Some polarisation reaches 1 per μm at 4.82 eV, and at 5.51 eV all of them do, a spread of 0.68 eV. The first polarisation lies along b and the last at 3° from a, 90° apart.", "Up to 12 eV, the mean ε₂, smoothed by 0.1 eV, has peaks of 11 at 5.7 eV, 0.39 at 6.8 eV, 0.60 at 8.3 eV and 3.2 at 9.4 eV.", "The remaining notes are on the crystal's structure and ground state.", "Learned potentials relaxed some other structures of this formula and put them higher, and DFT didn't calculate them, so one may still be lower."]}, "run_times": {"this_property": ["HSE06 single point with band energies (20 atoms, 36 k-points, bands at 7 k-points): 11 s on 16 vCPUs (AMD EPYC).", "r²SCAN+rVV10 single point with independent-particle optics (20 atoms, 96 k-points, 48-point k-mesh for the optics, 79 bands, k·p interpolation between the k-points): 36 s on 4 vCPUs (AMD EPYC).", "r²SCAN+rVV10 single point with independent-particle optics (20 atoms, 96 k-points, 1 k-point for the optics, 30 empty bands): 17 s on 4 vCPUs (AMD EPYC).", "Together these used 6.5 vCPU-minutes."]}}